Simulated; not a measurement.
{"formula": "ThMgAsN", "space_group": "R-3m", "property": "orbital make-up of the electronic states", "method": {"name": "r²SCAN, with Löwdin's projections of the states", "program": "our DFT code", "known_error": "In our tests on 61 crystals, our DFT code and VASP agreed within 0.05 eV on a centre and 1 point on a share nine times in ten, but another choice of orbitals often changes a share by 10 to 60% of itself, and typically moves a centre by 0.1 eV, or by 0.3 for an early metal's d and 0.7 for a metal's p."}, "notes": ["Our DFT code projects the states on free atoms' orbitals, made orthogonal by Löwdin's method, and our own script averages over energy, so counts and shares are approximate.", "A shell's centre is the mean energy of the middle 80% of its filled states, over all its element's atoms, and its marks are the means around their 10% and 90% points. Its count includes its share of the bonds, so a formally empty shell has one too.", "What a shell has below the lowest energy that is counted, as in the 2s bands of N, O and F, is left out, so its count can be short.", "Energies are from the valence-band top, and states are counted down to −12 eV, or −17 for As 4s. A shell may have gaps between its marks, so its centre is a mean and needn't be a level. Weight in a distant band can pull a mark far out, and the centre too.", "The shares of the highest filled and the lowest empty state are means over any states that are degenerate with them. Those within 0.3 eV can differ, since a flatter band nearby can outweigh that state.", "In reality the 5f states of Th are much changed by spin–orbit coupling and by correlation, which are left out, so their figures are only a rough guide.", "The rest of the states lies in shells that aren't named, such as most elements' outer s, or in no orbital, as between the atoms. Most metals' empty p shells aren't projected on, so their neighbours' counts and shares take in part of that weight.", "The d shell of Th is wide enough to take in part of the neighbours' states, so its weight in the filled states can be too high.", "The f shell of Th is empty in the free atom, so its count is mixed in from other states, and its weight in the filled states depends much on the projection.", "r²SCAN puts the empty f levels of Th too low, so their share of the lowest empty states can be too high.", "These states are calculated without spin–orbit coupling, which would split Th 5f and Th 6d.", "The remaining notes are on the crystal's structure and ground state.", "The gap in r²SCAN is typically 20 to 30% too narrow, by our tests."], "values": {"filled_shells": {"Th 6d": {"electrons_per_atom": 2.0, "centre_eV": -2.93, "lower_mark_eV": -9.1, "upper_mark_eV": -1.3}, "Th 5f": {"electrons_per_atom": 0.6, "centre_eV": -1.5, "lower_mark_eV": -4.3, "upper_mark_eV": -0.5}, "As 4s": {"electrons_per_atom": 1.7, "centre_eV": -9.98, "lower_mark_eV": -10.5, "upper_mark_eV": -8.2}, "As 4p": {"electrons_per_atom": 4.6, "centre_eV": -1.81, "lower_mark_eV": -3.7, "upper_mark_eV": -0.5}, "N 2p": {"electrons_per_atom": 3.9, "centre_eV": -1.97, "lower_mark_eV": -3.1, "upper_mark_eV": -0.7}}, "shares_within_0.3_eV_of_the_valence_band_top_percent": {"As 4p": 66, "N 2p": 19, "Th 5f": 9, "Th 6d": 3, "the rest": 3}, "shares_within_0.3_eV_of_the_conduction_band_bottom_percent": {"Th 5f": 38, "Th 6d": 25, "N 2p": 4, "As 4p": 2, "As 4s": 2, "the rest": 29}, "shares_of_the_highest_filled_state_percent": {"As 4p": 84, "Th 5f": 8, "N 2p": 5, "the rest": 2}, "shares_of_the_lowest_empty_state_percent": {"Th 5f": 38, "Th 6d": 15, "As 4s": 4, "N 2p": 3, "As 4p": 1, "the rest": 39}}, "structure": {"cell": {"a": 4.171, "c": 32.358}, "sites": [["Th", "6c", 0, 0, 0.1227], ["Mg", "6c", 0, 0, 0.3035], ["As", "6c", 0, 0, 0.3889], ["N", "6c", 0, 0, 0.1943]], "relaxed_in": "r²SCAN", "starting_structure": "a calculated one from the Alexandria database"}, "ground_state": {"method": "r²SCAN", "program": "our DFT code", "energy_above_hull_meV_per_atom": 0, "magnetic_order": "none"}, "run_times": {"this_property": ["Our DFT code, r²SCAN single point with density of states (8 atoms, 7×7×7 k-mesh, 16×16×16 k-mesh for the density of states): 32 s on 16 vCPUs (Intel Xeon)."]}}